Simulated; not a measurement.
{"reaction": "MgCp2 + HF → MgCpF + CpH", "what": "Exchange of Cp in bis(cyclopentadienyl)magnesium with HF, in the gas", "ligands": {"Cp": "cyclopentadienyl"}, "about": "Each species is calculated as one uncharged molecule in vacuum, in its lowest form found, whatever its form in a real solid, liquid or vapour. Molecules are chosen to fill series, and some have never been made.", "series": ["Exchange of Cp in MCp2 with HF, in the gas", "Exchange of X in MgX2 with HF, in the gas", "Exchange of Cp in MgCp2 with a co-reactant, in the gas"], "method": {"program": "The DFT code, in Gaussian basis sets, with all electrons and scalar relativity (X2C).", "structures": "Shapes, conformers and spins were searched with the learned potential OrbMol-v2. The lowest few of each spin were then relaxed in PBE0-D3(BJ), which also gave the harmonic vibrations. That used x2c-TZVPPall on C and H, and the energies' basis on other atoms.", "energies": "Single points on those structures, each with a search for lower electronic states, in x2c-TZVPPall (quadruple zeta from K on) with added diffuse functions, and with no counterpoise correction. Open shells are unrestricted, and so is a singlet where that lowers it. Each species has the spin that is lowest in ωB97M-V, which is the main method. ωB97M(2) is a double hybrid.", "CCSD(T)": "On restricted Hartree–Fock orbitals, in x2c-TZVPPall, plus MP2's change on going to x2c-QZVPPall with added diffuse functions. Hf to Hg instead have cc-pwCVTZ-PP and cc-pwCVQZ-PP, with core potentials. The valence is correlated, with any shells just under it, and the rest is frozen. It isn't extrapolated to a complete basis.", "thermal_terms": "An ideal gas at 1 bar, of rigid rotors with PBE0-D3(BJ)'s unscaled harmonic vibrations. The entropy of modes under about 100 cm⁻¹ is damped by Grimme's formula. Only one conformer counts, so entropies and free energies of floppy molecules are rough. All the methods share these terms, and the spin–orbit shift.", "charges_and_bond_orders": "Intrinsic charges and spin populations come from the DFT code's own form of intrinsic atomic orbitals, and bond orders are Wiberg–Mayer indices in similar orbitals.", "spin_orbit_coupling": "Only degenerate radicals' first-order lowering is counted, from their PBE0 orbitals, or for a free atom from the DFT code's built-in PBE atom."}, "check_against_measurements": "This reaction counts as unchecked, as the check had too few cases like it. On 30 measured exchange enthalpies (nearly all the mean, per ligand, of replacing all of a centre's halides, methyls or hydrides with HF or water), ωB97M-V is off by a mean of 5 kJ/mol (11%), and passes the marks that were set beforehand.", "check_of_the_search": "Of 139 random reactions that were searched again, with 2.5 times the effort and other random starts, 0 of 263 species and 2 of 32 saddles came out over 4 kJ/mol lower. The largest fall in a barrier was 41 kJ/mol (13%). The reaction enthalpies moved by a mean of 0.1 kJ/mol (0.04%). That leaves out 1 whose repeat hadn't ended.", "products_less_reactants": {"enthalpy_at_298_K_kJ_per_mol": {"ωB97M-V": -26.0, "PBE0-D3(BJ)": -18.6, "r²SCAN-D4": -22.3, "ωB97M(2)": -24.1, "CCSD(T)": -26.6}, "agreement": "The 5 values agree on its sign. They span 8 kJ/mol, or 31% of ωB97M-V's.", "its_parts_kJ_per_mol": {"ωB97M-V electronic energy": -26.8, "spin–orbit shift": 0.0, "PBE0-D3(BJ) zero-point energy": 4.9, "heating to 298 K": -4.1}, "PBE0-D3(BJ)_entropy_at_298_K_J_per_mol_K": 33, "ωB97M-V_Gibbs_energy_at_1_bar_kJ_per_mol": {"298 K": -36, "500 K": -44, "700 K": -51}, "D3(BJ)_dispersion's_part_of_PBE0's_value_kJ_per_mol": 9.5}, "barrier": {"path": "One step, in the reactant's spin, in which one molecule of the co-reactant binds to the centre, and passes a hydrogen to the leaving ligand's donor atom. No other mechanism was searched, and one may be faster. Any complex of the two reactants isn't calculated here. Where a Lewis acid meets a base such as NH3 or H2O, the barrier from their complex can be higher by 100 kJ/mol or more.", "search": "It's the lowest found in 24 tries with the learned potential OrbMol-v2, refined in PBE0-D3(BJ). Only the potential's own saddle, which lies close by, was followed downhill to both sides.", "check_against_measurements": "This kind of step is unchecked, as the check had no such case. A check on 9 measured activation energies (of β-hydride elimination from alkyls of B, Al and Ga, and of the decay of SiH4, Si2H6 and GeH4) missed its marks, as only 5 gave a saddle in PBE0. With ωB97M-V added for such saddles, 9 of the same cases give one, and ωB97M-V is off by a mean of 10 kJ/mol (6.3%), and most on Si2H6, whose saddle lies under its products. Its changes between like molecules are 83% off, and too few are clear for a verdict.", "notes": ["The saddle lies below the separate reactants, which first bind to each other."], "from_the_separate_reactants_to_the_saddle_without_tunnelling": {"enthalpy_at_298_K_kJ_per_mol": {"ωB97M-V": -24.4, "PBE0-D3(BJ)": -30.8, "r²SCAN-D4": -42.6, "ωB97M(2)": -19.6, "CCSD(T)": -16.2}, "agreement": "The 5 values agree on its sign. They span 26 kJ/mol, or 108% of ωB97M-V's.", "its_parts_kJ_per_mol": {"ωB97M-V electronic energy": -15.1, "spin–orbit shift": 0.0, "PBE0-D3(BJ) zero-point energy": -4.6, "heating to 298 K": -4.7}, "PBE0-D3(BJ)_entropy_at_298_K_J_per_mol_K": -129, "ωB97M-V_Gibbs_energy_at_1_bar_kJ_per_mol": {"298 K": 14, "500 K": 41, "700 K": 68}, "D3(BJ)_dispersion's_part_of_PBE0's_value_kJ_per_mol": -7.4}, "saddle_in_PBE0-D3(BJ)": {"imaginary_wavenumber_cm⁻¹": 773, "breaking": [{"bond": "F–H", "length_Å": 1.186, "order": 0.36}, {"bond": "Mg–C", "length_Å": 3.146, "order": 0.0}], "forming": [{"bond": "C–H", "length_Å": 1.388, "order": 0.38}, {"bond": "Mg–F", "length_Å": 1.909, "order": 0.14}], "moving_hydrogen's_intrinsic_charge_e": 0.37, "centre's_intrinsic_charge_e": 1.75, "atoms_Å": "Mg 0.000 0.000 0.000; C 0.437 -0.524 -2.233; C 0.693 0.855 -2.042; C -0.527 1.483 -1.704; C -1.537 0.492 -1.685; C -0.942 -0.746 -2.018; H 1.164 -1.270 -2.517; H 1.650 1.344 -2.143; H -0.664 2.534 -1.502; H -2.584 0.658 -1.479; H -1.451 -1.695 -2.096; C 0.423 -0.823 3.006; C 1.047 -1.735 2.094; C 0.112 -2.118 1.148; C -1.148 -1.507 1.493; C -0.963 -0.762 2.644; H 0.820 -0.550 3.975; H 2.090 -2.018 2.108; H 0.277 -2.801 0.327; H -2.085 -1.657 0.973; H -1.716 -0.175 3.150; F 0.872 1.053 1.333; H 0.739 0.276 2.219"}}, "rates": {"method": "Transition-state theory for this one path, with no tunnelling or recrossing, for a free precursor molecule in 100 Pa of the co-reactant. It's capped where the step or its reverse would outrun the collisions of hard spheres 5 Å across. Where the two bind by over about 90 kJ/mol, most of the precursor can be held as their complex, and reacts more slowly than this. It's the forward rate alone, in the high-pressure limit, so a small molecule at a reactor's pressure can be far slower, and a surface far faster. The rates aren't checked against measurements, and an error of 10 kJ/mol changes one 8-fold at 300 °C. The methods share their entropies, whose error can be tenfold too, and isn't in the spread.", "200 °C": {"log10_of_the_rate_per_s": {"ωB97M-V": 5.9, "PBE0-D3(BJ)": 6.6, "r²SCAN-D4": 7.0, "ωB97M(2)": 5.3, "CCSD(T)": 5.0}, "spread_across_methods_in_powers_of_ten": 2.0, "at the cap that the reactants' meeting sets": ["r²SCAN-D4"], "in_ωB97M-V": {"set_by": "the saddle", "ΔH_kJ_per_mol": -25, "log10_of_the_prefactor_of_exp(−ΔH/RT)_per_s": 3.1}}, "300 °C": {"log10_of_the_rate_per_s": {"ωB97M-V": 5.4, "PBE0-D3(BJ)": 6.0, "r²SCAN-D4": 6.9, "ωB97M(2)": 5.0, "CCSD(T)": 4.7}, "spread_across_methods_in_powers_of_ten": 2.2, "at the cap that the reactants' meeting sets": ["r²SCAN-D4"], "in_ωB97M-V": {"set_by": "the saddle", "ΔH_kJ_per_mol": -25, "log10_of_the_prefactor_of_exp(−ΔH/RT)_per_s": 3.2}}, "400 °C": {"log10_of_the_rate_per_s": {"ωB97M-V": 5.2, "PBE0-D3(BJ)": 5.6, "r²SCAN-D4": 6.6, "ωB97M(2)": 4.8, "CCSD(T)": 4.5}, "spread_across_methods_in_powers_of_ten": 2.1, "in_ωB97M-V": {"set_by": "the saddle", "ΔH_kJ_per_mol": -25, "log10_of_the_prefactor_of_exp(−ΔH/RT)_per_s": 3.2}}}, "species": [{"species": "MgCp2", "name": "bis(cyclopentadienyl)magnesium", "formula": "C10H10Mg", "spin": "singlet", "starts_relaxed": {"by the learned potential": 32, "by DFT, until clearly higher": 1}, "in_PBE0-D3(BJ)": {"bonds_to_the_centre": [{"ligand": "Cp", "count": 2, "binds": "by 5 of its 5 possible donor atoms", "distances_Å": {"Mg–C": [2.323, 2.323, 2.323, 2.324, 2.324]}, "sum_of_those_bonds'_orders": 0.31, "ligand's_intrinsic_charge_e": -0.9}], "angles_degrees": {"Cp–Mg–Cp": [180]}, "centre's_charge_e": {"intrinsic": 1.79, "Bader": 1.71}, "dipole_moment_D": 0.01, "highest_filled_level_eV": -6.36, "orbital_gap_eV": 6.09, "zero_point_energy_kJ_per_mol": 439.6, "entropy_at_298_K_J_per_mol_K": 390, "strongest_harmonic_infrared_bands_[cm⁻¹,km/mol]": [[502, 90], [797, 558], [1035, 85], [1154, 8], [3247, 12]], "atoms_Å": "Mg 0.000 0.000 0.000; C 0.705 0.125 -2.211; C 1.065 1.336 -1.575; C -0.123 1.995 -1.184; C -1.218 1.192 -1.578; C -0.707 0.036 -2.212; H 1.387 -0.598 -2.632; H 2.071 1.699 -1.426; H -0.184 2.951 -0.685; H -2.263 1.426 -1.433; H -1.291 -0.767 -2.636; C 0.603 0.013 2.243; C 1.249 -1.086 1.632; C 0.253 -1.985 1.184; C -1.008 -1.440 1.519; C -0.792 -0.205 2.173; H 1.090 0.864 2.696; H 2.316 -1.222 1.536; H 0.426 -2.927 0.686; H -1.968 -1.894 1.321; H -1.558 0.448 2.564"}}, {"species": "HF", "name": "hydrogen fluoride", "formula": "HF", "smiles": "F", "spin": "singlet"}, {"species": "MgCpF", "name": "(cyclopentadienyl)fluoromagnesium", "formula": "C5H5FMg", "spin": "singlet", "starts_relaxed": {"by the learned potential": 24, "by DFT, until clearly higher": 1}, "in_PBE0-D3(BJ)": {"bonds_to_the_centre": [{"ligand": "Cp", "count": 1, "binds": "by 5 of its 5 possible donor atoms", "distances_Å": {"Mg–C": [2.294, 2.294, 2.295, 2.295, 2.296]}, "sum_of_those_bonds'_orders": 0.29, "ligand's_intrinsic_charge_e": -0.9}, {"ligand": "F", "count": 1, "distances_Å": {"Mg–F": 1.758}, "bond_order": 0.26, "relaxed_force_constant_N_per_m": 320, "ligand's_intrinsic_charge_e": -0.89}], "angles_degrees": {"Cp–Mg–F": [180]}, "centre's_charge_e": {"intrinsic": 1.79, "Bader": 1.73}, "dipole_moment_D": 2.72, "highest_filled_level_eV": -7.26, "orbital_gap_eV": 6.51, "zero_point_energy_kJ_per_mol": 225.6, "entropy_at_298_K_J_per_mol_K": 324, "strongest_harmonic_infrared_bands_[cm⁻¹,km/mol]": [[117, 71], [276, 12], [745, 40], [814, 324], [1033, 55]], "atoms_Å": "Mg 0.000 0.000 0.000; C 2.041 1.051 0.027; C 2.090 -0.022 0.949; C 1.925 -1.228 0.226; C 1.774 -0.900 -1.143; C 1.846 0.508 -1.266; H 2.157 2.098 0.265; H 2.250 0.063 2.014; H 1.937 -2.224 0.643; H 1.649 -1.603 -1.954; H 1.787 1.069 -2.187; F -1.741 0.110 0.219"}}, {"species": "CpH", "name": "cyclopentadiene", "formula": "C5H6", "smiles": "C1=CCC=C1", "spin": "singlet"}], "run_times": ["search over shapes, conformers and spins, with the learned potential OrbMol-v2, 4 runs (2 to 21 atoms): 10 to 80 s each on 4 vCPUs (AMD EPYC, Intel Xeon).", "PBE0-D3(BJ) relaxations and vibrations, in the DFT code (21 atoms): 76 s on 8 vCPUs (AMD EPYC).", "single points in four functionals, with PBE0's charges and bond orders, in the DFT code, 2 runs (21 to 23 atoms): 90 to 105 s each on 8 vCPUs (AMD EPYC).", "PBE0-D3(BJ) relaxations and vibrations, in the DFT code, 3 runs (2 to 12 atoms): 4 to 44 s each on 4 vCPUs (AMD EPYC).", "single points in four functionals, with PBE0's charges and bond orders, in the DFT code, 3 runs (2 to 12 atoms): 9 to 61 s each on 4 vCPUs (AMD EPYC).", "CCSD(T) in a triple-zeta basis, and MP2 in a quadruple-zeta one, in the DFT code (21 atoms): 328 s on 32 vCPUs (AMD EPYC).", "CCSD(T) in a triple-zeta basis, and MP2 in a quadruple-zeta one, in the DFT code (2 atoms): 3 s on 4 vCPUs (AMD EPYC).", "CCSD(T) in a triple-zeta basis, and MP2 in a quadruple-zeta one, in the DFT code (12 atoms): 36 s on 16 vCPUs (AMD EPYC).", "CCSD(T) in a triple-zeta basis, and MP2 in a quadruple-zeta one, in the DFT code (11 atoms): 24 s on 8 vCPUs (AMD EPYC).", "search for the saddle point, with the learned potential OrbMol-v2 (23 atoms): 446 s on 4 vCPUs (AMD EPYC).", "PBE0-D3(BJ) saddle search and vibrations, in the DFT code (23 atoms): 122 s on 8 vCPUs (AMD EPYC).", "CCSD(T) in a triple-zeta basis, and MP2 in a quadruple-zeta one, in the DFT code (23 atoms): 31 s on one H200."]}